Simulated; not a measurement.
{"formula": "DyPtSn", "space_group": "P-62m", "property": "orbital make-up of the electronic states", "method": {"name": "r²SCAN, with Löwdin's projections of the states", "program": "our DFT code", "known_error": "In our tests on 61 crystals, our DFT code and VASP agreed within 0.05 eV on a centre and 1 point on a share nine times in ten, but another choice of orbitals often changes a share by 10 to 60% of itself, and typically moves a centre by 0.1 eV, or by 0.3 for an early metal's d and 0.7 for a metal's p."}, "notes": ["Our DFT code projects the states on free atoms' orbitals, made orthogonal by Löwdin's method, and our own script averages over energy, so counts and shares are approximate.", "A shell's centre is the mean energy of the middle 80% of its filled states, over all its element's atoms, and its marks are the means around their 10% and 90% points. Its count includes its share of the bonds, so a formally empty shell has one too.", "Energies are from the Fermi level, and states are counted down to −12 eV, or −17 for Dy 5d, Sn 5s and Sn 5p. A shell may have gaps between its marks, so its centre is a mean and needn't be a level. Weight in a distant band can pull a mark far out, and the centre too.", "Densities of states are of both spins, and are converged to about 5%, except beside narrow peaks and in dips. Those at the Fermi level are averaged over about 0.1 eV, so beside a steep edge they take in its tail.", "The rest of the states lies in shells that aren't named, such as most elements' outer s, or in no orbital, as between the atoms. Most metals' empty p shells aren't projected on, so their neighbours' counts and shares take in part of that weight.", "The d shell of Dy is wide enough to take in part of the neighbours' states, so its weight in the filled states and at the Fermi level can be too high.", "These states are calculated without spin–orbit coupling, which would split Pt 5d and Sn 5p.", "The remaining notes are on the crystal's structure and ground state.", "Dy is calculated as trivalent, with its 4f electrons held in the core, so their moment and levels are left out. Its PAW file is pslibrary's, regenerated with an added f projector that was set by agreement with VASP.", "The ground state's values with spin–orbit coupling are our DFT code's without it, plus the changes that VASP finds in r²SCAN, since our DFT code can't add it with our PAW files that hold 4f electrons in the core."], "caution": "The crystal's structure or ground state is in some doubt; see the notes after the results.", "structure": {"cell": {"a": 7.467, "c": 4.005}, "sites": [["Dy", "3f", 0.4059, 0, 0], ["Pt", "1a", 0, 0, 0], ["Pt", "2d", "1/3", "2/3", 0.5], ["Sn", "3g", 0.7415, 0, 0.5]], "relaxed_in": "r²SCAN", "starting_structure": "a calculated one from the Materials Project"}, "values": {"filled_shells": {"Dy 5d": {"electrons_per_atom": 2.1, "centre_eV": -2.92, "lower_mark_eV": -6.8, "upper_mark_eV": -0.5}, "Pt 5d": {"electrons_per_atom": 9.0, "centre_eV": -3.79, "lower_mark_eV": -5.0, "upper_mark_eV": -2.4}, "Sn 5s": {"electrons_per_atom": 1.3, "centre_eV": -8.11, "lower_mark_eV": -10.1, "upper_mark_eV": -3.1}, "Sn 5p": {"electrons_per_atom": 2.9, "centre_eV": -3.31, "lower_mark_eV": -6.3, "upper_mark_eV": -0.7}}, "states_at_the_fermi_level_per_eV_per_atom": 0.29, "mean_states_per_eV_per_atom_in_ranges_from_the_fermi_level": {"−1.5 to 0 eV": 0.47, "−0.3 to 0 eV": 0.29, "0 to 0.3 eV": 0.28, "0 to 1.5 eV": 0.42}, "shares_at_the_fermi_level_percent": {"Dy 5d": 41, "Sn 5p": 20, "Pt 5d": 17, "Sn 5s": 3, "the rest": 20}, "states_at_the_fermi_level_per_eV_per_atom_of_its_element": {"Dy 5d": 0.35, "Pt 5d": 0.14, "Sn 5s": 0.026, "Sn 5p": 0.17}}, "ground_state": {"method": "r²SCAN", "program": "our DFT code", "energy_above_hull_meV_per_atom": 0, "magnetic_order_without_4f_moments": "none"}, "notes_on_the_results": {"notes": ["Within 1.5 eV of the Fermi level the density of states, per eV and atom and averaged over about 0.1 eV, is highest (0.72) at −0.80 eV. It stays above half of that from −2.23 to −0.38 eV, which reaches beyond those 1.5 eV. Within 1.5 eV of the Fermi level it is lowest (0.26) at +0.45 eV.", "The remaining notes are on the crystal's structure and ground state.", "Learned potentials relaxed some other structures of this formula and put them higher, and DFT didn't calculate them, so one may still be lower."]}, "run_times": {"this_property": ["Our DFT code, r²SCAN single point with density of states (9 atoms, 324 k-points, 1,600-point k-mesh for the density of states): 27 s on 16 vCPUs (AMD EPYC)."]}}